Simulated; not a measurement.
{"formula": "TiPdSi", "space_group": "Pnma", "property": "vacancy", "of": {"defect": "Ti vacancy", "charge": 0}, "method": {"name": "r²SCAN supercell, relaxed in a fixed cell", "program": "dft", "known_error": "In 25 pure metals the vacancy's energy was 0.3 eV from the measured one on average and up to 1.1 eV off; no alloy or metallic compound was checked, and of magnetic compounds only two oxides, whose O vacancies were 0.3 and 0.9 eV too high."}, "notes": ["It is in a supercell of 48 atoms that repeats every 9.7 Å.", "In the compound the chemical potential of Ti is at most its element's, and wherever it is lower, the vacancy costs less by as much."], "values": {"formation_energy_with_its_atom_put_in_its_element_eV": 3.46, "the_same_with_no_atom_moved_eV": 3.56, "element_as": "ω-Ti (space group P6/mmm, lower in r²SCAN than its usual form)", "change_of_net_moment_muB": 0.0}, "structure": {"cell": {"a": 6.335, "b": 3.767, "c": 7.388}, "sites": [["Ti", "4c", 0.0293, 0.25, 0.1763], ["Pd", "4c", 0.1453, 0.25, 0.5622], ["Si", "4c", 0.2549, 0.25, 0.8741]], "relaxed_in": "r²SCAN", "starting_structure": "a calculated one from the Materials Project"}, "ground_state": {"method": "r²SCAN", "program": "dft", "energy_above_hull_meV_per_atom": 0, "magnetic_order": "none"}, "notes_on_the_results": {"notes": ["Relaxing moves the nearest atoms: 5 Si by 0.05 Å inwards; 6 Pd by 0.01 Å inwards on average.", "A learned potential (PET-OMat) gave DFT its first guess, and found no other low minimum by pushing the atoms around this vacancy."]}, "run_times": {"this_property": ["The learned potential PET-OMat, relaxations of a supercell with a vacancy (47 atoms, 1 defect position): 17 s on 16 vCPUs (Intel Xeon).", "r²SCAN relaxation in a fixed cell, 2 runs (3×3×3 k-mesh, 4 steps): 41 s (48 atoms) and 48 s (47 atoms) on 16 vCPUs.", "r²SCAN single point, 5 runs: from 15 s (12 atoms, 864 k-points) to 1.9 min (47 atoms, 6×6×6 k-mesh) on 16 vCPUs (AMD EPYC), summing to 4.8 min.", "r²SCAN single point (12 atoms, 108 k-points): 10 s on 4 vCPUs (AMD EPYC).", "Together these used 1.8 vCPU-hours.", "Its runs, timed or not, include those on the perfect crystal, but not any shared ones behind its element's energy."]}}